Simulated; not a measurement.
{"formula": "Sr2Pd4In3Sb", "space_group": "P-4m2", "property": "relaxed structure and formation energy", "method": {"name": "r²SCAN", "program": "dft", "known_error": "On alloys and other crystals with few anions or none in our tests, it missed measured formation enthalpies by 0.05 eV per atom and volumes by 1.5% on average. Its competing phases and elements may have used any of our builds. Put on one zero, their energies agreed within 0.13 meV per atom in nine of ten, but about one magnetic run in fifty ended in another state."}, "notes": ["A learned potential took the relaxation's first steps, and DFT finished it. No distortion of lower symmetry was looked for, except any that an order of spins or orbitals brings, so the crystal may be unstable against one.", "The values with spin–orbit coupling rest on a further run, with no atom moved. All the others leave it out.", "The hull is built from a list of measured and predicted phases of these elements, in the same method. Most of those were relaxed by a learned potential and then loosely by DFT, which in a few left the potential's cell as it was.", "In our tests the cohesive energies of 22 transition metals missed by 0.4 eV per atom on average, and a compound carries its elements' errors in proportion.", "The states at the Fermi level are averaged over about 0.1 eV.", "A label such as Pd1 counts that element's sites, in the structure's order.", "Our list of phases has no other structure of this formula, so none was compared."], "structure": {"cell": {"a": 4.746, "c": 10.444}, "sites": [["Sr", "2g", 0, 0.5, 0.2409], ["Pd", "1a", 0, 0, 0], ["Pd", "1b", 0.5, 0.5, 0], ["Pd", "2g", 0, 0.5, 0.6257], ["In", "1c", 0.5, 0.5, 0.5], ["In", "2g", 0, 0.5, 0.8813], ["Sb", "1d", 0, 0, 0.5]], "relaxed_in": "r²SCAN", "before_relaxation": {"source": "a calculated one from the Alexandria database", "space_group": "P-4m2", "cell": {"a": 4.796, "c": 10.485}, "sites": [["Sr", "2g", 0, 0.5, 0.2407], ["Pd", "1a", 0, 0, 0], ["Pd", "1b", 0.5, 0.5, 0], ["Pd", "2g", 0, 0.5, 0.6249], ["In", "1c", 0.5, 0.5, 0.5], ["In", "2g", 0, 0.5, 0.8804], ["Sb", "1d", 0, 0, 0.5]]}}, "values": {"formation_energy_eV_per_atom": -0.711, "energy_above_hull_meV_per_atom": 83, "cohesive_energy_eV_per_atom": 3.68, "band_gap_eV": 0.0, "states_at_fermi_level_per_eV_per_atom": 0.37, "unenhanced_sommerfeld_coefficient_mJ_per_K2_per_mol_of_atoms": 0.87, "density_g_per_cm3": 7.53, "volume_Å3_per_atom": 23.53, "magnetic_order": "none", "formation_energy_with_spin_orbit_eV_per_atom": -0.708, "band_gap_with_spin_orbit_eV": 0.0, "states_at_fermi_level_with_spin_orbit_per_eV_per_atom": 0.37, "dimensions_of_bonding": 3, "is_polar": false, "nearest_neighbours_Å": {"Pd–In": 2.67, "Pd–Sb": 2.71, "Sr–Pd": 3.46}, "neighbours": {"Sr": "8 Pd (4 at 3.46 and 4 at 3.63 Å), 7 In (4 at 3.59, 2 at 3.60 and 1 at 3.76 Å) and 2 Sb at 3.60 Å", "Pd1 and Pd2": "4 In at 2.68 Å, 4 Pd at 3.36 Å and 4 Sr at 3.46 Å", "Pd3": "3 In (1 at 2.67 and 2 at 2.71 Å), 2 Sb at 2.71 Å and 4 Sr at 3.63 Å", "In1": "4 Pd at 2.71 Å, 4 Sb at 3.36 Å and 4 Sr at 3.60 Å", "In2": "5 Pd (1 at 2.67 and 4 at 2.68 Å) and 5 Sr (4 at 3.59 and 1 at 3.76 Å)", "Sb": "4 Pd at 2.71 Å, 4 In at 3.36 Å and 4 Sr at 3.60 Å"}, "lowest_mixture_of_other_formulas": [{"formula": "SrPd3In2", "space_group": "P6mm", "share_of_atoms": 0.4, "formation_energy_eV_per_atom": -0.719, "structure_is_from": "our own calculations"}, {"formula": "Pd13In9", "space_group": "P-3m1", "share_of_atoms": 0.279, "formation_energy_eV_per_atom": -0.588, "structure_is_by_analogy": true}, {"formula": "Sr4Sb3", "space_group": "Pbam", "share_of_atoms": 0.233, "formation_energy_eV_per_atom": -1.258, "structure_is_from": "OQMD"}, {"formula": "Pd2In3", "space_group": "P-3m1", "share_of_atoms": 0.087, "formation_energy_eV_per_atom": -0.556, "structure_is_from": "the Materials Project"}], "energy_above_that_mixture_meV_per_atom": 83}, "notes_on_the_results": {"notes": ["The formation energy is relative to fcc Sr (ferromagnetic in r²SCAN, unlike the real metal; the moments lower that metal by about 8 meV per Sr atom), fcc Pd (ferromagnetic in r²SCAN, unlike the real metal; the moments lower that metal by about 10 meV per Pd atom), tetragonal In and rhombohedral Sb.", "No lower state came from starting with parallel spins."]}, "run_times": {"relaxation_and_ground_state": ["The learned potential PET-MAD, first guess at the structure, which DFT may not use (10 atoms): 12 s on 4 vCPUs (AMD EPYC).", "r²SCAN single point, 5 runs (10 atoms): from 11 s (128 k-points, light settings) to 32 s (384 k-points) on 4 vCPUs (AMD EPYC), summing to 1.8 min.", "r²SCAN relaxation (10 atoms, 192 k-points, 4 steps): 10 s on 16 vCPUs (AMD EPYC).", "r²SCAN single point with band energies (10 atoms, 196 k-points, bands at 121 k-points): 16 s on 16 vCPUs (AMD EPYC).", "r²SCAN single point with density of states (10 atoms, 72 k-points, 576-point k-mesh for the density of states): 24 s on 4 vCPUs (AMD EPYC).", "r²SCAN+SOC single point with density of states (10 atoms, 72 k-points, 576-point k-mesh for the density of states): 33 s on 16 vCPUs (AMD EPYC).", "Together these used 25 vCPU-minutes."]}}